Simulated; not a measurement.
{"formula": "BaAl2GeO6", "space_group": "C2/c", "property": "elastic stiffness", "method": {"name": "r²SCAN, from the stresses under strains of about 1% with the atoms relaxed, at 0 K", "program": "dft", "known_error": "In our tests of r²SCAN on semiconductors and insulators without moments, the bulk modulus was typically 6% from the measured one (167 crystals), and the shear modulus 4%, mostly too high (57)."}, "notes": ["The constants are the independent ones, in Voigt's notation, with x along a and y in the plane of a and b.", "The first three moduli are a polycrystal's, as Hill's means of Reuss's and Voigt's bounds, and they give the sound speeds and the Debye temperature. The hydrostatic bulk modulus is a single crystal's, in the limit of zero pressure. The minimum conductivity is Cahill's estimate of what vibrations alone would carry in the same solid fully disordered, at high temperature, and isn't the crystal's.", "An elastically stable crystal can still have unstable vibrations.", "The remaining notes are on the crystal's structure and ground state.", "The gap in r²SCAN is typically 20 to 30% too narrow, by our tests."], "caution": "Some of these results are doubtful; see the notes after them.", "values": {"bulk_modulus_GPa": 50.8, "shear_modulus_GPa": 30.3, "young_modulus_GPa": 75.9, "poisson_ratio": 0.25, "elastically_stable": true, "elastic_constants_GPa": {"C11": 31.1, "C12": 38.9, "C13": 48.8, "C22": 125, "C23": 62.3, "C33": 227, "C44": 36.5, "C55": 42.1, "C66": 45.2, "C15": 9.6, "C25": 3.1, "C35": 4.4, "C46": 4.9}, "density_g_per_cm3": 4.25, "hydrostatic_bulk_modulus_GPa": 25.7, "bulk_modulus_bounds_GPa": [25.7, 75.9], "shear_modulus_bounds_GPa": [20.4, 40.3], "universal_anisotropy_index": 6.9, "bulk_over_shear_modulus": 1.67, "young_moduli_along_x_y_z_GPa": [13.0, 74.3, 148], "linear_compressibilities_along_x_y_z_per_TPa": [47.8, -4.39, -4.45], "longitudinal_sound_speed_km_per_s": 4.63, "transverse_sound_speed_km_per_s": 2.67, "mean_sound_speed_km_per_s": 2.97, "debye_temperature_K": 366, "minimum_lattice_thermal_conductivity_W_per_m_K": 0.95}, "structure": {"cell": {"a": 8.97, "b": 11.464, "c": 5.766, "beta": 108.39}, "sites": [["Ba", "4e", 0, 0.1568, 0.25], ["Al", "8f", 0.2409, 0.4242, 0.1517], ["Ge", "4e", 0, 0.7031, 0.25], ["O", "8f", 0.0478, 0.3709, 0.026], ["O", "8f", 0.1532, 0.2056, 0.7321], ["O", "8f", 0.2019, 0.0135, 0.0861]], "relaxed_in": "r²SCAN", "starting_structure": "a calculated one from the Alexandria database"}, "ground_state": {"method": "r²SCAN", "program": "dft", "energy_above_hull_meV_per_atom": 54, "magnetic_order": "none"}, "notes_on_the_results": {"notes": ["The crystal is so anisotropic that its polycrystal's moduli are only a rough guide."]}, "run_times": {"this_property": ["r²SCAN relaxation in a fixed cell for the elastic constants, 9 runs (20 atoms, 75 k-points): from 11 s (1 step) to 26 s (6 steps) on 16 vCPUs, summing to 2.9 min."]}}